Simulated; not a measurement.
{"series": "Responses to fields and strains: HfO2 with n Ti on cation sites, in a cell of 32 formula units, as a (001) film at 0% strain", "what_changes": "the number n", "about": "These values are gathered from the members' own records, and the series may have further members that aren't given here. A pair of members is compared in the methods that have both. The methods disagree on it if two put it in opposite orders, each by more than any stated margin, and it's otherwise too close to tell if one is within that margin. Signs are counted likewise. A percentage is null where the mean size is within the margin. Agreement between methods doesn't show that they're right.", "quantities": [{"quantity": "the polar phase's static permittivity normal to the film", "methods_and_checks": ["DFT, for one domain at 0 K, from structures that the learned potential PET-MAD proposed. Each functional has its own relaxations. Against measurements, the static permittivity of stress-free cells in r²SCAN+rVV10 had errors of −31 to +145% (8 values) in HfO2 and its alloys and −11 to +27% (6 values) in ZrO2 and its alloys."], "members": [{"member": "n = 0 (Hf32O64)", "r²SCAN+rVV10": 21.3, "r²SCAN": 22.0, "PBEsol": 22.2, "LDA": 20.9}, {"member": "n = 2 (Hf30Ti2O64)", "r²SCAN+rVV10": 23.6, "r²SCAN": 25.1, "PBEsol": 24.5, "LDA": 22.4}, {"member": "n = 4 (Hf28Ti4O64)", "r²SCAN+rVV10": 26.6, "r²SCAN": 29.2, "PBEsol": 27.5, "LDA": 24.1}], "agreement": {"margin": 0.2, "all methods": {"on_each_member's_sign": {"agree": 3, "disagree": 0}, "on_each_pair's_order": {"agree": 3, "disagree": 0}}, "r²SCAN against r²SCAN+rVV10": {"on_each_member's_sign": {"agree": 3, "disagree": 0}, "on_each_pair's_order": {"agree": 3, "disagree": 0}, "mean_difference": 1.6, "mean_absolute_difference_as_percent_of_the_mean_size": 6.7, "mean_absolute_difference_in_changes_between_members_as_percent_of_their_mean_size": 35.8}, "PBEsol against r²SCAN+rVV10": {"on_each_member's_sign": {"agree": 3, "disagree": 0}, "on_each_pair's_order": {"agree": 3, "disagree": 0}, "mean_difference": 0.9, "mean_absolute_difference_as_percent_of_the_mean_size": 3.8, "mean_absolute_difference_in_changes_between_members_as_percent_of_their_mean_size": 0.0}, "LDA against r²SCAN+rVV10": {"on_each_member's_sign": {"agree": 3, "disagree": 0}, "on_each_pair's_order": {"agree": 3, "disagree": 0}, "mean_difference": -1.37, "mean_absolute_difference_as_percent_of_the_mean_size": 5.7, "mean_absolute_difference_in_changes_between_members_as_percent_of_their_mean_size": 39.6}}}, {"quantity": "the polar phase's e33, in C/m²", "methods_and_checks": ["DFT, for one domain at 0 K, from structures that the learned potential PET-MAD proposed. Each functional has its own relaxations. Signs are for an axis along the polarisation, as counted from the fluorite structure. This quantity wasn't checked against measurements in HfO2 or ZrO2."], "members": [{"member": "n = 0 (Hf32O64)", "r²SCAN+rVV10": -1.4, "r²SCAN": -1.28, "PBEsol": -1.34, "LDA": -1.47}, {"member": "n = 2 (Hf30Ti2O64)", "r²SCAN+rVV10": -1.57, "r²SCAN": -1.64, "PBEsol": -1.5, "LDA": -1.52}, {"member": "n = 4 (Hf28Ti4O64)", "r²SCAN+rVV10": -1.89, "r²SCAN": -2.12, "PBEsol": -1.81, "LDA": -1.6}], "agreement": {"margin": 0.015, "all methods": {"on_each_member's_sign": {"agree": 3, "disagree": 0}, "on_each_pair's_order": {"agree": 3, "disagree": 0}}, "r²SCAN against r²SCAN+rVV10": {"on_each_member's_sign": {"agree": 3, "disagree": 0}, "on_each_pair's_order": {"agree": 3, "disagree": 0}, "mean_difference": -0.06, "mean_absolute_difference_as_percent_of_the_mean_size": 8.6, "mean_absolute_difference_in_changes_between_members_as_percent_of_their_mean_size": 71.4}, "PBEsol against r²SCAN+rVV10": {"on_each_member's_sign": {"agree": 3, "disagree": 0}, "on_each_pair's_order": {"agree": 3, "disagree": 0}, "mean_difference": 0.07, "mean_absolute_difference_as_percent_of_the_mean_size": 4.3, "mean_absolute_difference_in_changes_between_members_as_percent_of_their_mean_size": 4.1}, "LDA against r²SCAN+rVV10": {"on_each_member's_sign": {"agree": 3, "disagree": 0}, "on_each_pair's_order": {"agree": 3, "disagree": 0}, "mean_difference": 0.09, "mean_absolute_difference_as_percent_of_the_mean_size": 8.4, "mean_absolute_difference_in_changes_between_members_as_percent_of_their_mean_size": 73.5}}}, {"quantity": "the polar phase's d33 with its plane clamped, in pm/V", "methods_and_checks": ["DFT, for one domain at 0 K, from structures that the learned potential PET-MAD proposed. Each functional has its own relaxations. Signs are for an axis along the polarisation, as counted from the fluorite structure. This quantity wasn't checked against measurements in HfO2 or ZrO2."], "members": [{"member": "n = 0 (Hf32O64)", "r²SCAN+rVV10": -3.42, "r²SCAN": -3.11, "PBEsol": -3.42, "LDA": -3.64}, {"member": "n = 2 (Hf30Ti2O64)", "r²SCAN+rVV10": -3.94, "r²SCAN": -4.19, "PBEsol": -3.93, "LDA": -3.81}, {"member": "n = 4 (Hf28Ti4O64)", "r²SCAN+rVV10": -5.01, "r²SCAN": -5.8, "PBEsol": -5.03, "LDA": -4.07}], "agreement": {"margin": 0.05, "all methods": {"on_each_member's_sign": {"agree": 3, "disagree": 0}, "on_each_pair's_order": {"agree": 3, "disagree": 0}}, "r²SCAN against r²SCAN+rVV10": {"on_each_member's_sign": {"agree": 3, "disagree": 0}, "on_each_pair's_order": {"agree": 3, "disagree": 0}, "mean_difference": -0.243, "mean_absolute_difference_as_percent_of_the_mean_size": 10.9, "mean_absolute_difference_in_changes_between_members_as_percent_of_their_mean_size": 69.2}, "PBEsol against r²SCAN+rVV10": {"on_each_member's_sign": {"agree": 3, "disagree": 0}, "on_each_pair's_order": {"agree": 3, "disagree": 0}, "mean_difference": -0.00333, "mean_absolute_difference_as_percent_of_the_mean_size": 0.2, "mean_absolute_difference_in_changes_between_members_as_percent_of_their_mean_size": 1.9}, "LDA against r²SCAN+rVV10": {"on_each_member's_sign": {"agree": 3, "disagree": 0}, "on_each_pair's_order": {"agree": 3, "disagree": 0}, "mean_difference": 0.283, "mean_absolute_difference_as_percent_of_the_mean_size": 10.4, "mean_absolute_difference_in_changes_between_members_as_percent_of_their_mean_size": 73.0}}}, {"quantity": "the tetragonal phase's static permittivity normal to the film, with its fourfold axis in the film's plane", "methods_and_checks": ["DFT, for one domain at 0 K, from structures that the learned potential PET-MAD proposed. Each functional has its own relaxations. Against measurements, the static permittivity of stress-free cells in r²SCAN+rVV10 had errors of −31 to +145% (8 values) in HfO2 and its alloys and −11 to +27% (6 values) in ZrO2 and its alloys."], "members": [{"member": "n = 0 (Hf32O64)", "r²SCAN+rVV10": 127.6, "r²SCAN": 194.8, "PBEsol": 144.3, "LDA": 93.1}, {"member": "n = 2 (Hf30Ti2O64)", "note": "In every method the tetragonal cell has distorted with the cell's own period, and only 27 to 40% of the Hf and Zr that could have eight bonds keep them. That can halve its permittivity.", "r²SCAN+rVV10": 41.6, "r²SCAN": 43.5, "PBEsol": 39.4, "LDA": 38.1}, {"member": "n = 4 (Hf28Ti4O64)", "note": "In every method the tetragonal cell has distorted with the cell's own period, and only 46 to 50% of the Hf and Zr that could have eight bonds keep them. That can halve its permittivity.", "r²SCAN+rVV10": 51.8, "r²SCAN": 47.5, "PBEsol": 48.4, "LDA": 44.7}], "agreement": {"margin": 0.9, "all methods": {"on_each_member's_sign": {"agree": 3, "disagree": 0}, "on_each_pair's_order": {"agree": 3, "disagree": 0}}, "r²SCAN against r²SCAN+rVV10": {"on_each_member's_sign": {"agree": 3, "disagree": 0}, "on_each_pair's_order": {"agree": 3, "disagree": 0}, "mean_difference": 21.6, "mean_absolute_difference_as_percent_of_the_mean_size": 33.2, "mean_absolute_difference_in_changes_between_members_as_percent_of_their_mean_size": 83.1}, "PBEsol against r²SCAN+rVV10": {"on_each_member's_sign": {"agree": 3, "disagree": 0}, "on_each_pair's_order": {"agree": 3, "disagree": 0}, "mean_difference": 3.7, "mean_absolute_difference_as_percent_of_the_mean_size": 10.1, "mean_absolute_difference_in_changes_between_members_as_percent_of_their_mean_size": 23.4}, "LDA against r²SCAN+rVV10": {"on_each_member's_sign": {"agree": 3, "disagree": 0}, "on_each_pair's_order": {"agree": 3, "disagree": 0}, "mean_difference": -15.0, "mean_absolute_difference_as_percent_of_the_mean_size": 20.4, "mean_absolute_difference_in_changes_between_members_as_percent_of_their_mean_size": 36.0}}}, {"quantity": "the monoclinic phase's static permittivity normal to the film, with its long axis (when stress-free) along the film's normal and its twofold axis in the film's plane", "methods_and_checks": ["DFT, for one domain at 0 K, from structures that the learned potential PET-MAD proposed. Each functional has its own relaxations. Against measurements, the static permittivity of stress-free cells in r²SCAN+rVV10 had errors of −31 to +145% (8 values) in HfO2 and its alloys and −11 to +27% (6 values) in ZrO2 and its alloys."], "members": [{"member": "n = 0 (Hf32O64)", "r²SCAN+rVV10": 14.5, "r²SCAN": 14.9, "PBEsol": 15.2, "LDA": 14.5}, {"member": "n = 2 (Hf30Ti2O64)", "r²SCAN+rVV10": 15.3, "r²SCAN": 15.8, "PBEsol": 16.0, "LDA": 15.1}, {"member": "n = 4 (Hf28Ti4O64)", "r²SCAN+rVV10": 16.0, "r²SCAN": 16.4, "PBEsol": 16.6, "LDA": 15.7}], "agreement": {"margin": 0.2, "all methods": {"on_each_member's_sign": {"agree": 3, "disagree": 0}, "on_each_pair's_order": {"agree": 3, "disagree": 0}}, "r²SCAN against r²SCAN+rVV10": {"on_each_member's_sign": {"agree": 3, "disagree": 0}, "on_each_pair's_order": {"agree": 3, "disagree": 0}, "mean_difference": 0.433, "mean_absolute_difference_as_percent_of_the_mean_size": 2.8, "mean_absolute_difference_in_changes_between_members_as_percent_of_their_mean_size": 6.7}, "PBEsol against r²SCAN+rVV10": {"on_each_member's_sign": {"agree": 3, "disagree": 0}, "on_each_pair's_order": {"agree": 3, "disagree": 0}, "mean_difference": 0.667, "mean_absolute_difference_as_percent_of_the_mean_size": 4.4, "mean_absolute_difference_in_changes_between_members_as_percent_of_their_mean_size": 6.7}, "LDA against r²SCAN+rVV10": {"on_each_member's_sign": {"agree": 3, "disagree": 0}, "on_each_pair's_order": {"agree": 3, "disagree": 0}, "mean_difference": -0.167, "mean_absolute_difference_as_percent_of_the_mean_size": 1.1, "mean_absolute_difference_in_changes_between_members_as_percent_of_their_mean_size": 20.0}}}]}